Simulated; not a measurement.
{"formula": "Sc3TaNb2C6", "space_group": "C2/m", "property": "optical response and colour of a metal", "method": {"name": "r²SCAN", "program": "dft", "known_error": "In our tests on 21 metals, its reflectance near 633 nm missed the measured one by 4 percentage points in the median, but by 19 to 28 in copper, TiN and AuAl₂, and in an earlier test by 38 in VN."}, "notes": ["The spectrum is that of independent particles, without local fields or spin–orbit coupling. The free electrons' damping isn't calculated, but taken as 0.1 eV. The transitions between bands are smeared by 0.1 eV, and their lifetimes, which would smooth peaks and dips, are left out.", "A reflectance is a flat surface's at normal incidence, and the colour is that of its mirror reflection in daylight. They and ε are means over polarisations. The film is free-standing and has that mean ε, and the sunlight is AM1.5G. The sphere is far smaller than the wavelength, and a value for a range is a mean over photon energy.", "The lowest plasmon is taken as the first energy at which ε₁ rises through zero with an ε₂ under 2, or under 5 if that zero is sharp. The strongest peak of energy loss can lie far higher. Over 8 eV ε₁ often grazes zero, so the plasmon can be many eV wide, and another zero could have counted. Its energy hasn't been tested against measurement."], "values": {"unscreened_plasma_energy_of_free_electrons_eV": 3.52, "least_unscreened_plasma_energy_over_polarisations_eV": 3.38, "polarisation_of_plasmon_and_onset": "none, as they are those of the mean ε", "lowest_plasmon_eV": 21.55, "interband_onset_eV": null, "reflectance_percent": {"450 nm": 40, "550 nm": 46, "633 nm": 47, "650 nm": 48}, "permittivity_at_633_nm": {"ε1": 3.4, "ε2": 16}, "interband_ε2": {"0.5 eV": 29, "0.75 eV": 34, "1 eV": 27, "1.25 eV": 22, "1.5 eV": 19, "2 eV": 16, "3 eV": 9.3, "5 eV": 10}, "colour_CIELAB": {"L*": 73, "a*": -1, "b*": 6, "C*": 6}, "sunlight_absorbed_by_an_opaque_piece_percent": 50, "daylight_through_a_10_nm_film_percent": 30, "width_of_hyperbolic_range_eV": 0.0, "absorption_of_a_small_sphere_in_water_um2_per_um3": {"400 to 700 nm": 17, "700 to 1350 nm": 6.2}, "mean_interband_ε2_from_800_to_2500_nm": 27}, "structure": {"cell": {"a": 5.541, "b": 9.599, "c": 5.614, "beta": 109.25}, "sites": [["Sc", "2a", 0, 0, 0], ["Sc", "4g", 0, 0.3329, 0], ["Ta", "2d", 0, 0.5, 0.5], ["Nb", "4h", 0, 0.1666, 0.5], ["C", "4i", 0.2463, 0, 0.7349], ["C", "8j", 0.2443, 0.334, 0.735]], "relaxed_in": "r²SCAN", "starting_structure": "a calculated one from the Alexandria database"}, "ground_state": {"method": "r²SCAN", "program": "dft", "energy_above_hull_meV_per_atom": 1, "magnetic_order": "none"}, "notes_on_the_results": {"notes": ["The free electrons' plasma energy is 3.52 eV (3.6 along a, 3.6 along b and 3.4 perpendicular to the ab plane). The mean ε₁ first rises through zero at 0.60 eV, but with an ε₂ of 38 that is too damped to count as a plasmon. The lowest zero that is sharp, or has little loss, is the plasmon at 21.55 eV.", "Up to 8 eV, the mean ε₂ of the transitions between bands has local peaks of 34 at 0.7 eV and 11 at 4.6 eV. It is already over 1 at 0.3 eV, the lowest energy that is looked at, so no onset is given. A clear window, in which it stays under 1 just above the plasmon, is looked for only where the plasmon lies under 5 eV.", "At 633 nm, depending on the polarisation, the reflectance runs from 44 to 49%, a contrast of 5 points.", "The absorption of a small sphere of it in water has no strong, clear peak between 0.5 and 5 eV, but rises to 40 μm² per μm³ by 5 eV. The sphere's plasmon needs ε₁ near −3.5 and a small ε₂.", "From 0.58 eV to 1.17 eV, ε₁ is negative for one polarisation and positive for another, and that is the widest of several such stretches. But to count as hyperbolic it has to be larger in size than ε₂ in both, and no such range is 0.05 eV wide. Within that stretch it comes nearest at 0.80 eV, where ε is −5.3 + 34i perpendicular to the ab plane and 6.0 + 36i along a."]}, "run_times": {"this_property": ["r²SCAN single point with independent-particle optics (12 atoms, 8×8×8 k-mesh, 126 bands, k·p interpolation between the k-points): 46 s on 16 vCPUs (AMD EPYC)."]}}